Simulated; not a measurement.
{"formula": "Rb2TlAlCl6", "space_group": "P2_1/c", "property": "orbital make-up of the electronic states", "method": {"name": "r²SCAN+rVV10, with Löwdin's projections of the states", "program": "our DFT code", "known_error": "In our tests on 61 crystals, our DFT code and VASP agreed within 0.05 eV on a centre and 1 point on a share nine times in ten, but another choice of orbitals often changes a share by 10 to 60% of itself, and typically moves a centre by 0.1 eV, or by 0.3 for an early metal's d and 0.7 for a metal's p."}, "notes": ["Our DFT code projects the states on free atoms' orbitals, made orthogonal by Löwdin's method, and our own script averages over energy, so counts and shares are approximate.", "A shell's centre is the mean energy of the middle 80% of its filled states, over all its element's atoms, and its marks are the means around their 10% and 90% points. Its count includes its share of the bonds, so a formally empty shell has one too.", "Energies are from the valence-band top, and states are counted down to −17 eV. A shell may have gaps between its marks, so its centre is a mean and needn't be a level. Weight in a distant band can pull a mark far out, and the centre too.", "The shares of the highest filled and the lowest empty state are means over any states that are degenerate with them. Those within 0.3 eV can differ, since a flatter band nearby can outweigh that state.", "The rest of the states lies in shells that aren't named, such as most elements' outer s, or in no orbital, as between the atoms. Most metals' empty p shells aren't projected on, so their neighbours' counts and shares take in part of that weight.", "These states are calculated without spin–orbit coupling, which would split Rb 4p and Tl 6p.", "The remaining notes are on the crystal's structure and ground state.", "Without spin–orbit coupling, the gap in r²SCAN+rVV10 of a halide of Tl or Pb is typically about 10% too narrow.", "With spin–orbit coupling a gap in r²SCAN+rVV10 is usually too narrow, so it needn't be nearer the real one than the gap without."], "values": {"filled_shells": {"Rb 4p": {"electrons_per_atom": 6.0, "centre_eV": -9.09, "lower_mark_eV": -9.1, "upper_mark_eV": -9.0}, "Tl 6s": {"electrons_per_atom": 1.9, "centre_eV": -2.81, "lower_mark_eV": -5.1, "upper_mark_eV": -0.1}, "Tl 6p": {"electrons_per_atom": 0.8, "centre_eV": null, "lower_mark_eV": null, "upper_mark_eV": -1.4}, "Al 3p": {"electrons_per_atom": 1.6, "centre_eV": null, "lower_mark_eV": null, "upper_mark_eV": -2.9}, "Cl 3p": {"electrons_per_atom": 5.6, "centre_eV": -1.79, "lower_mark_eV": -3.8, "upper_mark_eV": -0.7}}, "shares_within_0.3_eV_of_the_valence_band_top_percent": {"Cl 3p": 69, "Tl 6s": 28, "Al 3p": 1, "the rest": 2}, "shares_within_0.3_eV_of_the_conduction_band_bottom_percent": {"Tl 6p": 52, "Cl 3p": 9, "Al 3p": 1, "the rest": 38}, "shares_of_the_highest_filled_state_percent": {"Cl 3p": 67, "Tl 6s": 31, "the rest": 2}, "shares_of_the_lowest_empty_state_percent": {"Tl 6p": 54, "Cl 3p": 7, "the rest": 39}}, "structure": {"cell": {"a": 7.219, "b": 7.633, "c": 12.802, "beta": 124.75}, "sites": [["Rb", "4e", 0.2755, 0.0672, 0.753], ["Tl", "2a", 0, 0, 0], ["Al", "2d", 0.5, 0, 0.5], ["Cl", "4e", 0.2081, 0.0154, 0.2849], ["Cl", "4e", 0.2671, 0.6618, 0.0366], ["Cl", "4e", 0.3781, 0.2381, 0.0386]], "relaxed_in": "r²SCAN+rVV10", "starting_structure": "a calculated one from the Alexandria database"}, "ground_state": {"method": "r²SCAN+rVV10", "program": "our DFT code", "energy_above_hull_meV_per_atom": 33, "magnetic_order": "none"}, "notes_on_the_results": {"notes": ["Part of Tl 6p lies far down, among the s bands, which pull its lower mark down to −14.2 eV, and can pull its centre too, which comes out at −4.94 eV, so neither is given as a value.", "Part of Al 3p lies far down, among the s bands, which pull its lower mark down to −14.2 eV, and can pull its centre too, which comes out at −8.26 eV, so neither is given as a value.", "The highest energy at which Rb 4p holds most of the states is −9.03 eV, and the next band begins 3.20 eV above that."]}, "run_times": {"this_property": ["Our DFT code, r²SCAN+rVV10 single point with density of states (20 atoms, 48 k-points, 384-point k-mesh for the density of states): 95 s on 16 vCPUs (Intel Xeon)."]}}